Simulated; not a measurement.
{"formula": "LaRhZnIn3", "space_group": "Pmma", "property": "optical response and colour of a metal", "method": {"name": "r²SCAN", "program": "dft", "known_error": "In our tests on 21 metals, its reflectance near 633 nm missed the measured one by 4 percentage points in the median, but by 19 to 28 in copper, TiN and AuAl₂, and in an earlier test by 38 in VN."}, "notes": ["The spectrum is that of independent particles, without local fields or spin–orbit coupling. The free electrons' damping isn't calculated, but taken as 0.1 eV. The transitions between bands are smeared by 0.1 eV, and their lifetimes, which would smooth peaks and dips, are left out.", "A reflectance is a flat surface's at normal incidence, and the colour is that of its mirror reflection in daylight. They and ε are means over polarisations. The film is free-standing and has that mean ε, and the sunlight is AM1.5G. The sphere is far smaller than the wavelength, and a value for a range is a mean over photon energy. The dip is the lowest clear local minimum from 390 to 750 nm, and its place is only rough.", "r²SCAN misplaces the f levels of La, so the transitions from or to them are unreliable.", "The lowest plasmon is taken as the first energy at which ε₁ rises through zero with an ε₂ under 2, or under 5 if that zero is sharp. The strongest peak of energy loss can lie far higher. Over 8 eV ε₁ often grazes zero, so the plasmon can be many eV wide, and another zero could have counted. Its energy hasn't been tested against measurement."], "values": {"unscreened_plasma_energy_of_free_electrons_eV": 3.72, "least_unscreened_plasma_energy_over_polarisations_eV": 3.33, "polarisation_of_plasmon_and_onset": "along b", "lowest_plasmon_eV": 12.72, "interband_onset_eV": null, "reflectance_percent": {"450 nm": 51, "550 nm": 60, "633 nm": 60, "650 nm": 59}, "permittivity_at_633_nm": {"ε1": -0.68, "ε2": 29}, "dip_in_reflectance": {"wavelength_nm": 410, "reflectance_percent": 47}, "interband_ε2": {"0.5 eV": 22, "0.75 eV": 19, "1 eV": 16, "1.25 eV": 27, "1.5 eV": 32, "2 eV": 28, "3 eV": 14, "5 eV": 7.2}, "plasmonic_quality_−ε1/ε2_at_633_nm": 0.02, "colour_CIELAB": {"L*": 81, "a*": -2, "b*": 8, "C*": 8}, "sunlight_absorbed_by_an_opaque_piece_percent": 44, "daylight_through_a_10_nm_film_percent": 19, "width_of_hyperbolic_range_eV": 0.0, "absorption_of_a_small_sphere_in_water_um2_per_um3": {"400 to 700 nm": 15, "700 to 1350 nm": 3.6}, "mean_interband_ε2_from_800_to_2500_nm": 23}, "structure": {"cell": {"a": 8.143, "b": 4.358, "c": 7.446}, "sites": [["La", "2e", 0.25, 0, 0.3858], ["Rh", "2e", 0.25, 0, 0.8081], ["Zn", "2a", 0, 0, 0], ["In", "2f", 0.25, 0.5, 0.0527], ["In", "4j", 0.0594, 0.5, 0.6959]], "relaxed_in": "r²SCAN", "starting_structure": "a guess, made by putting other elements into another crystal's structure, and relaxing or resizing it with learned potentials"}, "ground_state": {"method": "r²SCAN", "program": "dft", "energy_above_hull_meV_per_atom": 0, "magnetic_order": "none"}, "notes_on_the_results": {"notes": ["The free electrons' plasma energy is 3.72 eV (3.7 along a, 4.1 along b and 3.3 along c). The plasmon is given for light polarised along b, where the crystal conducts best. That polarisation's ε₁ first rises through zero at 0.89 eV, but with an ε₂ of 13 that is too damped to count as a plasmon. The lowest zero that is sharp, or has little loss, is the plasmon at 12.72 eV.", "Up to 8 eV, the mean ε₂ of the transitions between bands has a local peak of 34 at 1.6 eV. For light polarised along b, the ε₂ of the transitions between bands is already over 1 at 0.3 eV, the lowest energy that is looked at, so no onset is given. A clear window, in which it stays under 1 just above the plasmon, is looked for only where the plasmon lies under 5 eV.", "At 633 nm, by axis, ε is −1.4 + 29i along a, 1.2 + 25i along b and −1.9 + 33i along c. Depending on the polarisation, it reflects 60% along a, 56% along b and 62% along c, a contrast of 6 points.", "The absorption of a small sphere of it in water has no strong, clear peak between 0.5 and 5 eV, but rises to 73 μm² per μm³ by 5 eV. The sphere's plasmon needs ε₁ near −3.5 and a small ε₂.", "From 2.59 eV to 3.28 eV, ε₁ is negative for one polarisation and positive for another, and that is the widest of several such stretches. But to count as hyperbolic it has to be larger in size than ε₂ in both, and no such range is 0.05 eV wide. Within that stretch it comes nearest at 2.76 eV, where ε is −1.3 + 14i along a, 0.96 + 15i along b and −4.1 + 12i along c."]}, "run_times": {"this_property": ["r²SCAN single point with independent-particle optics (12 atoms, 224 k-points, 112-point k-mesh for the optics, 189 bands, k·p interpolation between the k-points): 2.9 min on 4 vCPUs (AMD EPYC)."]}}